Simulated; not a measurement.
{"fragment": "SiH2I", "formula": "SiH2I", "covered_by": "PF3*, 5 in the cell, or 3.7 a nm²", "face": "Mo₃Si(110)", "about": "Part of a network of reactions for the thermal atomic layer deposition of Mo3Si on itself. The slab was cut from the crystal at rev-vdW-DF2's lattice (a = 4.891 Å), and is 6.7 Å thick, with its lowest 44% of atoms held and Si outermost. In rev-vdW-DF2 it had the lowest surface energy of 15 endings of 5 low-index faces that aren't polar, each in its smallest cell, at chemical potentials midway between those of the film's equilibria with its two neighbouring solids. In rev-vdW-DF2's tests of this slab with Cl, CO and an adatom, a finer k-mesh than the energies' moved an energy of adsorption by up to 0.008 eV (0.5%), a wider cell (where the site was the same) by 0.005 eV (0.3%), and more held layers by 0.05 eV (3.1%), where the percentages are of those energies' mean size.", "method": "Plane-wave PAW DFT in our DFT code. rev-vdW-DF2 made the structures and vibrations, from starts that learned potentials proposed, and r²SCAN+rVV10, optB88-vdW and RPBE are single points on those structures. optB88-vdW is close kin to rev-vdW-DF2, so their agreement shows little. RPBE has no dispersion, so it binds large fragments too weakly, to the slab and to each other. A star marks what is adsorbed. Energies are electronic, with no zero-point energy unless they say so. PET-MAD ran with D3 dispersion. The slab is Mo48Si24, with its lowest 32 atoms held, in a cell of 1.35 nm² by 22.5 Å, with a dipole correction. Its k-mesh is 2×2 shifted for structures and 3×3 shifted for energies, which are extrapolated from a Gaussian smearing of 0.2 eV. Each energy had a search for lower electronic states. rev-vdW-DF2's also tested for a magnet, and the other methods have spin only where it found one. In a bond or a structure the slab's atoms are marked (s) and the layer's (l), and z is from the slab's highest atom under the layer alone. Atoms count as bonded within 1.22 times the sum of their covalent radii plus 0.1 Å, and hollows of different stacking aren't told apart. Wavenumbers are with the slab held still, so by the reduced mass the stretch of a bond to one of its atoms is too low, by up to about half where that atom is much the lighter. The layer is held still too, so the stretch of a heavy atom's bond to one of its light atoms can be several times too low. The layer's copies are spectators, and whatever the equation names is added to them. Every structure has that same count, which stay whole on the slab but are arranged anew, and its energy is taken against the layer alone, as its own search arranged it, which needn't be the lowest way. What is added can squeeze the spectators into the rest of a small cell, which can cost more than on a wide face at this coverage. Only a metal atom that is added, bare or in a complex, may bond to spectators, and not if one of its ligands is their like. Any other bond to one counts as another species, and so as another step. Whether such a layer would form, or last at a process's temperature, isn't tested here.", "the_layer_alone_in_rev-vdW-DF2": {"copies_by_their_bonds": {"P to 1 Mo": 5}}, "known_errors": ["Against 9 binding energies of H, O and small molecules on Ru, Rh and Ir, derived from measurements, the mean absolute error was 0.33 eV (29% of the mean size) in rev-vdW-DF2, 0.49 (43%) in r²SCAN+rVV10, 0.33 (29%) in optB88-vdW and 0.29 (25%) in RPBE. In rev-vdW-DF2, all of them were too strong. RPBE's error is mostly that of NH₃ and two alkanes, which it binds too weakly or not at all. In rev-vdW-DF2, 7 differences between them of over 0.2 eV (0.61 on average) were 25% off, and 100% had the right sign. So rev-vdW-DF2 missed our pass mark (0.2 eV and 25%, with differences under 50% off and 85% right in sign). Trends between faces are barely tested. No measured case had a halogen, a precursor or a large ligand, or was on Mo or a compound.", "That check is of clean faces. Among spectators only two values were checked, water's binding among O on Ru and CO's barrier to burning among O on Rh (with 0.44 of a layer, against the measured 0.5), and the mean absolute error was 0.18 eV (20% of the mean size) in rev-vdW-DF2, 0.33 (37%) in r²SCAN+rVV10, 0.18 (21%) in optB88-vdW and 0.27 (30%) in RPBE. These are too few for a pass.", "A lower arrangement may exist. A fragment that is no step's reactant has seldom had such a start.", "Of 161 random states and tops on covered faces, a search twice as long from another seed found one lower by over 0.1 eV for 29 (18%), by 1.12 eV at most, and only a higher one for 25. It found one for 1 of the 2 that had none.", "In 14 random cases with no spin in the narrower cells, VASP's r²SCAN+rVV10 gave the saddles' heights over their two ends within 0.008 eV of this program's on average (1.0% of their mean size), and 0.04 eV at worst."], "search": "The learned potential PET-MAD relaxed 64 starts, and then 32 changes to the lowest. One more had DFT's state on the clean face, held while the spectators settled. Some were set aside, as a spectator rose out of contact with the slab (12 starts); it broke up (2 starts); a spectator broke up (2 starts). Another learned potential relaxed the lowest again. DFT relaxed 3 of the proposed structures.", "reaction": "SiH4(g) + HI(g) → SiH2I* + 1.5 H2(g)", "its_energy_eV": {"covered": {"rev-vdW-DF2": -1.67, "r²SCAN+rVV10": -1.78, "optB88-vdW": -1.56, "RPBE": -0.51, "range": "1.27 eV, 92% of their mean size (0.22 eV without RPBE)", "signs": "agree"}, "clean": {"rev-vdW-DF2": -2.01, "r²SCAN+rVV10": -1.99, "optB88-vdW": -2.01, "RPBE": -1.2}}, "rise_from_the_clean_face_eV": {"rev-vdW-DF2": 0.34, "r²SCAN+rVV10": 0.2, "optB88-vdW": 0.45, "RPBE": 0.69, "range": "0.49 eV, 117% of their mean size (0.25 eV without RPBE)", "signs": "agree"}, "in_rev-vdW-DF2": {"bonded": "Si to 3 Mo and 1 Si; H to 1 Mo", "bonded_on_the_clean_face": "Si to 1 Mo; I to 1 Mo", "bonds_to_the_slab_Å": {"Si1–Mo(s)": [2.48, 2.87, 2.98], "Si1–Si(s)": [2.56], "H3–Mo(s)": [1.78]}, "own_bonds_Å": {"Si1–H2": 1.49, "Si1–H3": 1.83, "Si1–I4": 2.59}, "bader_charge_e": -0.21, "bader_charges_e": {"Si1": 1.16, "H2": -0.61, "H3": -0.38, "I4": -0.39}, "work_function_eV": {"the_layer_alone": 5.36, "with_it": 5.35}, "wavenumbers_cm-1": "35 38 71 192 214 294 595 607 708 769 1658 2145", "to_the_nearest_spectators_Å": ["H3–F(l) 2.81", "Si1–P(l) 3.96", "I4–F(l) 4.11"], "structure_Å": "Si1 0.00 0.00 1.07; H2 -0.74 0.85 2.05; H3 -1.14 -1.42 1.28; I4 1.82 -0.87 2.69; Mo(s) -0.83 1.18 -1.53; Mo(s) 1.20 -0.25 -1.52; Mo(s) -1.19 -1.52 -0.49; Si(s) 1.27 1.98 0.04; F(l) -3.36 -1.99 2.92; P(l) -0.69 3.80 1.97; F(l) 3.28 2.97 2.86"}, "doubts": ["Some of these results are doubtful; see the notes after them."], "notes_on_the_results": {"doubts": ["In rev-vdW-DF2 2 of 5 starts of SiH2I* on the clean face didn't stay as they were. The lowest of those became SiH2* + I*, 0.51 eV below the given state, which may be short-lived."]}, "run_times": ["a search for a fragment's layers with the learned potential PET-MAD (120 atoms): 2,661 s on 16 vCPUs (AMD EPYC).", "anneals by molecular dynamics, and relaxations with a learned potential, and not DFT (92 atoms): 115 s on one shared H100.", "relaxations with a learned potential, and not DFT, 2 runs (92 to 96 atoms): 2 s each on one shared H100.", "rev-vdW-DF2 relaxation of a slab in our DFT code, 7 runs (92 to 96 atoms): 82 to 126 s each on 16 vCPUs (AMD EPYC).", "rev-vdW-DF2 single point on a slab in our DFT code, with a search for lower electronic states, 3 runs (92 to 96 atoms): 21 to 664 s each on 16 vCPUs (AMD EPYC, Intel Xeon).", "a search for a fragment's poses with the learned potential PET-MAD (76 atoms): 168 s on 16 vCPUs (AMD EPYC).", "a search for a fragment's poses among spectators with the learned potential PET-MAD (96 atoms): 283 s on 16 vCPUs (AMD EPYC).", "a search for spectators' places around a held fragment with the learned potential PET-MAD (96 atoms): 218 s on 16 vCPUs (Intel Xeon).", "r²SCAN+rVV10 single point on a slab in our DFT code, with a search for lower electronic states, 2 runs (92 to 96 atoms): 239 to 347 s each on 16 vCPUs (AMD EPYC, Intel Xeon).", "optB88-vdW single point on a slab in our DFT code, with a search for lower electronic states, 2 runs (92 to 96 atoms): 48 to 75 s each on 16 vCPUs (AMD EPYC).", "RPBE single point on a slab in our DFT code, with a search for lower electronic states, 2 runs (92 to 96 atoms): 72 to 184 s each on 16 vCPUs (AMD EPYC, Intel Xeon).", "rev-vdW-DF2 force constants of an adsorbate by finite differences in our DFT code (96 atoms): 988 s on 16 vCPUs (Intel Xeon)."]}